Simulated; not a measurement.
{"formula": "Tl2AgVCl6", "space_group": "C2/m", "property": "orbital make-up of the electronic states", "method": {"name": "r²SCAN+U+rVV10 (U = 1 eV on V), with Löwdin's projections of the states", "program": "our DFT code", "known_error": "In our tests on eleven compounds of Cr to Ni, VASP's U, which acts on other orbitals than our DFT code's, gave the d states 1 to 9 points more of the valence edge, in one made the lowest empty state another band's, and moved the d states' centre up by up to 0.4 eV and the anion's p down by up to 0.6 in the five where those were compared, while another choice of orbitals often changes a share by 10 to 60% of itself."}, "notes": ["Our DFT code projects the states on free atoms' orbitals, made orthogonal by Löwdin's method, and our own script averages over energy, so counts and shares are approximate.", "A shell's centre is the mean energy of the middle 80% of its filled states, over all its element's atoms, and its marks are the means around their 10% and 90% points. Its count includes its share of the bonds, so a formally empty shell has one too.", "Energies are from the valence-band top, and states are counted down to −12 eV, or −17 for Tl 6s, Tl 6p, V 3d and Cl 3p. A shell may have gaps between its marks, so its centre is a mean and needn't be a level. Weight in a distant band can pull a mark far out, and the centre too.", "The U lowers the filled states of the shell that it acts on and raises the empty ones, so these figures depend on its size.", "The shares of the highest filled and the lowest empty state are means over any states that are degenerate with them. Those within 0.3 eV can differ, since a flatter band nearby can outweigh that state.", "The rest of the states lies in shells that aren't named, such as most elements' outer s, or in no orbital, as between the atoms. Most metals' empty p shells aren't projected on, so their neighbours' counts and shares take in part of that weight.", "These states are calculated without spin–orbit coupling, which would split Tl 6p.", "The remaining notes are on the crystal's structure and ground state.", "In our tests on five chlorides and bromides, the gap in r²SCAN with a U was up to 1.5 eV too narrow.", "r²SCAN+U+rVV10 can choose the wrong magnetic order, or give one to a crystal that really has none.", "With a U, an order of the d orbitals can distort a crystal far more than it really does."], "caution": "The crystal's structure or ground state is in some doubt; see the notes after the results.", "values": {"filled_shells": {"Tl 6s": {"electrons_per_atom": 2.0, "centre_eV": -3.64, "lower_mark_eV": -5.1, "upper_mark_eV": -1.4}, "Tl 6p": {"electrons_per_atom": 0.7, "centre_eV": null, "lower_mark_eV": null, "upper_mark_eV": -0.9}, "Ag 4d": {"electrons_per_atom": 9.9, "centre_eV": -1.8, "lower_mark_eV": -3.5, "upper_mark_eV": -0.2}, "V 3d": {"electrons_per_atom": 3.4, "centre_eV": -2.01, "lower_mark_eV": -5.3, "upper_mark_eV": -0.2}, "Cl 3p": {"electrons_per_atom": 5.5, "centre_eV": -2.65, "lower_mark_eV": -4.3, "upper_mark_eV": -1.0}}, "shares_within_0.3_eV_of_the_valence_band_top_percent": {"Cl 3p": 45, "Ag 4d": 40, "V 3d": 11, "Tl 6p": 2, "Tl 6s": 1, "the rest": 1}, "shares_within_0.3_eV_of_the_conduction_band_bottom_percent": {"V 3d": 84, "Cl 3p": 12, "Tl 6p": 2, "Ag 4d": 1, "the rest": 1}, "shares_of_the_highest_filled_state_percent": {"Cl 3p": 41, "V 3d": 31, "Ag 4d": 21, "Tl 6s": 4, "Tl 6p": 2, "the rest": 1}, "shares_of_the_lowest_empty_state_percent": {"V 3d": 86, "Cl 3p": 10, "Tl 6p": 3, "the rest": 1}}, "structure": {"cell": {"a": 11.955, "b": 6.867, "c": 6.44, "beta": 91.46}, "sites": [["Tl", "4i", 0.3348, 0, 0.6846], ["Ag", "2a", 0, 0, 0], ["V", "2c", 0, 0, 0.5], ["Cl", "4i", 0.1638, 0, 0.2903], ["Cl", "8j", 0.0833, 0.2476, 0.7149]], "relaxed_in": "r²SCAN+U+rVV10 (U = 1 eV on V)", "starting_structure": "a calculated one, made by putting other elements into a structure from the Materials Project or the Crystallography Open Database and relaxing it with the learned potential PET-OMat"}, "ground_state": {"method": "r²SCAN+U+rVV10", "program": "our DFT code", "energy_above_hull_meV_per_atom": 20, "magnetic_order": "antiferromagnetic"}, "notes_on_the_results": {"notes": ["Part of Tl 6p lies far down, among the s bands, which pull its lower mark down to −15.1 eV, and can pull its centre too, which comes out at −5.44 eV, so neither is given as a value.", "The remaining notes are on the crystal's structure and ground state.", "The crystal's relaxation began in space group P-3m1 with 10 atoms in the primitive cell, and didn't keep that symmetry.", "The electrons with a U may settle in several states, and this is the lowest that a search found in this cell."]}, "run_times": {"this_property": ["Our DFT code, r²SCAN+U+rVV10 single point with density of states (20 atoms, 4×4×4 k-mesh, 9×9×9 k-mesh for the density of states, spin-polarised): 3.0 min on 16 vCPUs (Intel Xeon)."]}}